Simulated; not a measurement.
{"formula": "Sr3Fe2O5Cl2", "space_group": "I4/mmm", "property": "relaxed structure and formation energy", "method": {"name": "r²SCAN+U (U = 2.5 eV on Fe)", "program": "dft", "known_error": "On oxides and halides with a U in our tests, it missed measured formation enthalpies by 0.03 eV per atom and volumes by 1% on average. Its competing phases and elements may have used any of our builds. Put on one zero, their energies agreed within 0.13 meV per atom in nine of ten, but about one magnetic run in fifty ended in another state."}, "notes": ["A learned potential took the relaxation's first steps, and DFT finished it. No distortion of lower symmetry was looked for, except any that an order of spins or orbitals brings, so the crystal may be unstable against one.", "The hull is built from a list of measured and predicted phases of these elements, in the same method. Most of those were relaxed by a learned potential and then loosely by DFT, which in a few left the potential's cell as it was.", "The energies of the metals with a U, and of O₂, F₂ and Cl₂, each have a shift that is fitted to measured formation enthalpies.", "A label such as Sr1 counts that element's sites, in the structure's order.", "The formation energy is relative to fcc Sr (ferromagnetic in r²SCAN, unlike the real metal; the moments lower that metal by about 8 meV per Sr atom), Fe's fitted energy, O₂'s fitted energy and Cl₂'s fitted energy.", "Our list of phases has no other structure of this formula, so none was compared.", "Its gap is called direct or indirect in the zone of the magnetic cell, which is twice as large as the crystal's primitive cell and folds its bands.", "In our tests on oxides, the gap in r²SCAN with a U missed measured ones by 0.5 eV on average, and was about as often too wide as too narrow.", "r²SCAN+U can choose the wrong magnetic order, or give one to a crystal that really has none."], "values": {"formation_energy_eV_per_atom": -2.555, "energy_above_hull_meV_per_atom": 0, "band_gap_eV": 2.64, "gap_is_direct": false, "least_direct_gap_eV": 2.66, "density_g_per_cm3": 4.67, "volume_Å3_per_atom": 15.57, "magnetic_order": "antiferromagnetic", "kind_of_order_is_decided_in_this_method": true, "net_moment_μB_per_formula_unit": 0.0, "dimensions_of_bonding": 3, "is_polar": false, "nearest_neighbours_Å": {"Fe–O": 1.88, "Sr–O": 2.54, "Fe–Cl": 3.0}, "neighbours": {"Sr1": "12 O (4 at 2.79 and 8 at 2.91 Å) [SrO₁₂ cuboctahedron]", "Sr2": "4 O at 2.54 Å, 5 Cl (4 at 3.02 and 1 at 3.35 Å) and 4 Fe at 3.35 Å", "Fe": "5 O (1 at 1.88 and 4 at 1.99 Å) and 1 Cl at 3.00 Å [FeO₅Cl octahedron, uneven bonds, angles 82 to 98°]", "O1": "2 Fe at 1.88 Å (180° apart) and 4 Sr at 2.79 Å", "O2": "2 Fe at 1.99 Å (165° apart) and 4 Sr (2 at 2.54 and 2 at 2.91 Å)", "Cl": "1 Fe at 3.00 Å and 5 Sr (4 at 3.02 and 1 at 3.35 Å)"}, "shortest_distances_of_other_pairs_Å": {"Sr–Sr": 3.73, "Fe–Fe": 3.76}, "lowest_mixture_of_other_formulas": [{"formula": "Sr2FeO3Cl", "space_group": "P4/nmm", "share_of_atoms": 0.778, "formation_energy_eV_per_atom": -2.653, "structure_is_from": "the Materials Project"}, {"formula": "Fe2O3", "space_group": "R-3c", "share_of_atoms": 0.139, "formation_energy_eV_per_atom": -1.703, "structure_is_from": "the Materials Project"}, {"formula": "SrCl2", "space_group": "Fm-3m", "share_of_atoms": 0.083, "formation_energy_eV_per_atom": -2.837, "structure_is_from": "the Materials Project"}], "energy_above_that_mixture_meV_per_atom": -18}, "measured": ["Measured at an unlisted temperature: a = 3.938 Å and c = 23.690 Å (Knee et al., Solid State Sciences 6, 443, 2004; COD 1529141). The relaxed volume is 1.8% larger. In the measured cell, the relaxed fractional coordinates put every atom within 0.04 Å of its measured place.", "The measured optical gap is 2.2 eV, from a Tauc plot that assumes a direct gap, at room temperature, by spectroscopic ellipsometry, on a single crystal, taken here to be of the form with space group I4/mmm (May et al., Physical Review Materials, 2025).", "The measured magnetic order is antiferromagnetic, in a G-type pattern, down to 17 K, by neutron diffraction, on a powder (Knee et al., Solid State Sciences, 2004).", "The measured ordered moment of its Fe atoms is 4.4 μB, at a low temperature, by neutron diffraction, on a powder (Knee et al., Solid State Sciences, 2004).", "The measured Néel temperature is 590 K, by neutron diffraction, on a powder (Knee et al., Solid State Sciences, 2004).", "The measured direction of the moments is in the basal plane, down to 17 K, by neutron diffraction, on a powder (Knee et al., Solid State Sciences, 2004).", "A real order can be non-collinear, or repeat over a longer distance than any of the few arrangements that are calculated.", "An ordered moment that is measured by neutrons includes the orbital part, and in an antiferromagnet is lowered by zero-point fluctuations of the spins, while a calculated one is the spin within a sphere.", "Measured: volume 15.40 Å³/atom (diffraction).", "Measured: volume 15.31 Å³/atom (diffraction)."], "structure": {"cell": {"a": 3.953, "c": 23.923}, "sites": [["Sr", "2a", 0, 0, 0], ["Sr", "4e", 0, 0, 0.1559], ["Fe", "4e", 0, 0, 0.4215], ["O", "2b", 0, 0, 0.5], ["O", "8g", 0, 0.5, 0.0894], ["Cl", "4e", 0, 0, 0.2959]], "relaxed_in": "r²SCAN+U (U = 2.5 eV on Fe)", "before_relaxation": {"source": "a measured one from the Crystallography Open Database", "space_group": "I4/mmm", "cell": {"a": 3.938, "c": 23.69}, "sites": [["Sr", "2a", 0, 0, 0], ["Sr", "4e", 0, 0, 0.1574], ["Fe", "4e", 0, 0, 0.421], ["O", "2b", 0, 0, 0.5], ["O", "8g", 0, 0.5, 0.0901], ["Cl", "4e", 0, 0, 0.295]]}}, "notes_on_the_results": {"notes": ["Through its 12 O, Sr1 shares faces with 6 Sr and 8 Fe, and corners with 12 Sr. Through its 4 O and 5 Cl, Sr2 shares faces with 5 Sr and 4 Fe, edges with 4 Sr, and corners with 8 Sr and 1 Fe. Through its 5 O and 1 Cl, Fe shares faces with 8 Sr, and corners with 1 Sr and 5 Fe (Fe–O–Fe 165 to 180°).", "The relaxed crystal is itself among the listed phases, one from the Materials Project, and the Materials Project or the COD lists a sample in its space group.", "Occupations of the d shells' natural orbitals, out of 1 for each spin, with U = 2.5 eV on Fe: Fe, majority 1.00 × 3, 0.98 × 2 and minority 0.29, 0.24, 0.13 × 2, 0.11."]}, "run_times": {"relaxation_and_ground_state": ["r²SCAN+U single point, 9 runs (spin-polarised): from 6 s (12 atoms, 100 k-points, light settings) to 19 s (24 atoms, 50 k-points, light settings) on 4 vCPUs, summing to 2.0 min.", "r²SCAN+U single point, 5 runs (24 atoms, spin-polarised): from 11 s (64 k-points, light settings) to 18 s (100 k-points) on 16 vCPUs (AMD EPYC), summing to 69 s.", "r²SCAN+U relaxation, 2 runs (spin-polarised): 14 s (12 atoms, 128 k-points, 7 steps) and 15 s (24 atoms, 32 k-points, 5 steps) on 16 vCPUs (AMD EPYC).", "r²SCAN+U single point (12 atoms, 100 k-points, light settings): 8 s on 4 vCPUs (AMD EPYC).", "r²SCAN+U single point with band energies, 3 runs (24 atoms, 100 k-points, spin-polarised): from 20 s (bands at 49 k-points) to 32 s (bands at 53 k-points) on 16 vCPUs (AMD EPYC), summing to 73 s.", "Together these used 54 vCPU-minutes."]}}